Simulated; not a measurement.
{"formula": "HfZr4Ru", "space_group": "C2/m", "property": "Bader charges", "method": {"name": "r²SCAN, with Bader's analysis of the density", "program": "our DFT code", "known_error": "In our tests on over 100 crystals, our DFT code's and VASP's mean charges of an element differed by 0.01 e in the median, and by about 0.3 e at most, in perchlorates, where our DFT code's match a calculation with all the electrons."}, "notes": ["Sites are numbered by element in the order of the structure's list, and are given only where an element's atoms differ by 0.05 e or more.", "A Bader charge is not an oxidation state: in a salt it's usually smaller, and in an alloy it also counts how the atoms share the space.", "Our own script averages the atoms' charges, and gives any maximum of the density on a bond between two like atoms of a non-metal or metalloid to those atoms.", "Electrons between the atoms, as in an electride, count as an atom's unless the density has a maximum there.", "The values leave out spin–orbit coupling."], "structure": {"cell": {"a": 10.378, "b": 4.872, "c": 5.991, "beta": 124.19}, "sites": [["Hf", "2a", 0, 0, 0], ["Zr", "4i", 0.2937, 0, 0.6516], ["Zr", "4i", 0.3515, 0, 0.1905], ["Ru", "2c", 0, 0, 0.5]], "relaxed_in": "r²SCAN", "starting_structure": "a calculated one from the Alexandria database"}, "values": {"mean_charges_e": {"Hf": 0.53, "Zr": 0.49, "Ru": -2.48}, "charges_of_unlike_sites_e": {"Zr1": 0.14, "Zr2": 0.83}, "mean_basin_volumes_Å3": {"Hf": 20.2, "Zr": 19.1, "Ru": 28.5}}, "ground_state": {"method": "r²SCAN", "program": "our DFT code", "energy_above_hull_meV_per_atom": 77, "magnetic_order": "none"}, "run_times": {"this_property": ["Our DFT code, r²SCAN single point with Bader charges (6 atoms, 700 k-points): 41 s on 4 vCPUs (AMD EPYC)."]}}